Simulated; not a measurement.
{"material": "amorphous SiO₂/largely crystalline HfO₂ with an oxide layer of Y, at 10.9×10¹⁴ cations/cm²", "family": "thinner and thicker dipole layers between amorphous silica and largely crystalline hafnia", "design": {"dopant": "Y", "codopant": null, "share": 50, "cations": 12}, "added_cations_1e14_per_cm2": {"Y": 10.88}, "method": "Learned potentials made this structure. NEP89 quenched the two films, and PET-MAD relaxed them, and then, with every mass set to 25 u, melted the middle of the stack at 5000 K, held it at 3200 K for 4.5 ps, cooled it to 1400 K in 9 ps and then to 100 K, and relaxed it. r²SCAN at 500 eV (PAW, Γ point, dipole correction) then relaxed it for up to 12 steps, towards 0.12 eV/Å. Atoms tagged 0 stayed where the potentials put them, and those tagged 2 moved as one body. The undoped stacks' and crystalline oxides' values were calculated beforehand in the DFT code, with the same PAW files. A threshold shift is the vacuum step of a blank, which is the same stack with a layer of HfO₂, less this stack's. The blank's layer has as many cations as this one. What HSE06 adds to the blank is taken from a blank with eight. No cell was tested for whether bonds still join the silica to the hafnia.", "check_against_measurements": "At this dose the method failed its check. With La, Al and Y, mean shifts from the blank were 0.37 V off, where predicting no shift gives 0.29, though the three came out in the measured order. From the stack with no layer, which wasn't the check's zero, they were 0.20 V off. The measured values were interpolated or scaled from other doses, and the other elements and quantities are unchecked at this one. Measured with Y alone, in other stacks: −0.14 V for 0.1 nm of its oxide, and −0.22 V for 0.7 nm (Zheng et al., IEEE Transactions on Electron Devices, 2022).", "limits": "There is no silicon channel, gate metal or fixed charge, and the layer was put at the interface by hand. The potentials have no explicit long-range electrostatics. PET-MAD's energies favour large dipoles more than r²SCAN's do, so it probably exaggerates differences between layers. The slab's free faces can set its gap. The melt's height is fixed by an assumed volume for each oxide, which the added thickness mostly repeats.", "note": "This is one small glass. Its step scatters from glass to glass by 0.6 to 1.2 V, depending on the layer, so only the mean of many is a prediction. A state's shares are as the DFT code divides it among the atoms, and another division would give other shares.", "zero_of_the_shifts": "The blank only adds HfO₂ to HfO₂, which should shift nothing, yet its vacuum step lies 0.41 ± 0.05 V from that of the stack with no layer, for an unknown cause. So the zero of these shifts is unsure by about that much, and those from the blank were mostly more negative than the measured ones.", "threshold_shift_of_all_cells_V": {"mean": -0.667, "standard_error": 0.079, "cells": 128, "mean_from_the_stack_with_no_layer": -0.257}, "r2SCAN": {"vacuum_step_hafnia_less_silica_eV": -0.893, "slab_gap_eV": 4.204, "highest_filled_state_shares": {"Si": 0.0, "O": 0.94, "Hf": 0.04, "Y": 0.02}, "lowest_empty_state_shares": {"Si": 0.0, "O": 0.42, "Hf": 0.57, "Y": 0.01}, "threshold_shift_V": -1.043, "largest_force_left_eV_per_angstrom": 0.854, "dopants": {"Y": {"effective_coordination_number": 5.17, "oxygen_bond_angstrom": 2.257, "share_of_its_oxygens_on_Si": 0.6, "share_of_its_oxygens_on_Hf": 0.43}}, "Si_O_Si_bridges": 35, "oxygens_on_one_Si": 26, "O_O_bonds": 0}, "structure_from_the_learned_potentials": {"cell_angstrom": [10.5, 10.5, 31.0], "elements": "Si O Si Si Si O O Si O O Si O O O O O Si O Si O O O O Si O Si Si O O O O Si O O O Si Si Si O O O Si Si Si Si O Si O O O O O O Si O O Si O O O O O O O O O Si O O Si O O Hf Hf O O O O Hf O Hf O O O O O O O Hf O O O O Hf Hf O O O Hf Hf O O Hf Hf O O O Hf O O O O O O O Hf Hf O Hf O O O O O O O O Hf O Hf O Hf Hf O O Hf O Hf O Hf O Hf Hf O O O Y O O Y Y O O O O O O O O Y O Y O Y O Y Y Y O Y Y O O Y", "tags": "000101000001100001110101011000110100001110110110101011000011010011101011212221211122111211212222122122212211221122212211112211121211211221221111111111111111111111111111111111", "positions_angstrom": [[4.517, 4.554, 6.414], [3.075, 4.313, 7.107], [4.161, 9.939, 6.431], [7.626, 1.201, 12.553], [8.043, 7.101, 6.497], [4.008, 0.658, 10.495], [4.951, 3.144, 5.757], [3.866, 0.668, 8.912], [1.1, 3.578, 8.774], [8.564, 9.489, 8.862], [5.426, 1.963, 6.774], [9.177, 8.465, 11.211], [3.294, 6.655, 12.268], [9.339, 2.092, 8.502], [1.422, 2.11, 6.667], [8.844, 5.83, 5.9], [1.598, 0.598, 7.247], [4.327, 2.942, 17.734], [2.198, 7.82, 12.111], [6.603, 8.872, 10.528], [9.036, 8.365, 6.559], [2.255, 1.709, 12.534], [6.899, 2.22, 7.34], [7.574, 9.341, 14.299], [2.257, 0.732, 8.726], [2.366, 2.36, 14.026], [8.089, 9.416, 10.434], [7.51, 6.721, 7.994], [4.508, 1.939, 8.128], [8.569, 0.456, 6.605], [6.522, 4.481, 17.427], [4.823, 4.534, 17.807], [5.689, 4.797, 7.521], [0.738, 7.584, 12.866], [2.621, 10.382, 6.212], [6.006, 6.187, 8.293], [9.541, 4.578, 6.616], [8.461, 1.982, 7.121], [5.206, 4.001, 11.193], [5.791, 6.164, 9.893], [8.874, 8.437, 13.812], [9.264, 9.726, 7.395], [6.162, 5.259, 11.219], [0.982, 9.552, 17.519], [1.624, 3.633, 7.221], [7.632, 9.387, 15.9], [10.003, 8.668, 12.612], [5.227, 0.574, 5.959], [8.101, 0.395, 11.221], [0.638, 4.596, 6.356], [7.723, 4.815, 11.15], [5.017, 7.252, 7.572], [1.929, 8.434, 10.646], [7.17, 4.584, 15.883], [9.304, 4.631, 8.249], [4.519, 5.859, 5.423], [5.155, 7.275, 5.946], [0.322, 10.137, 7.44], [0.406, 5.456, 16.273], [3.488, 7.318, 14.997], [6.736, 7.377, 5.562], [9.652, 4.861, 13.019], [4.384, 8.617, 5.524], [4.37, 9.854, 8.07], [8.088, 0.43, 13.965], [9.914, 3.531, 10.717], [8.888, 3.996, 11.889], [8.979, 3.137, 6.099], [6.031, 4.066, 14.9], [10.008, 3.449, 9.134], [8.374, 2.642, 12.628], [5.914, 6.202, 12.52], [3.698, 2.786, 24.057], [2.033, 4.275, 21.434], [8.942, 1.375, 23.572], [3.701, 1.414, 25.531], [1.951, 3.904, 23.755], [10.03, 9.9, 16.884], [0.2, 2.789, 24.052], [7.318, 8.344, 21.868], [5.471, 9.641, 21.446], [1.782, 2.924, 19.902], [5.447, 1.375, 23.571], [3.696, 6.673, 25.502], [9.035, 0.638, 19.717], [9.434, 6.18, 21.059], [4.896, 10.168, 16.525], [1.954, 9.16, 23.743], [5.419, 4.287, 21.414], [3.752, 8.293, 21.966], [7.199, 4.234, 25.576], [0.184, 3.626, 21.992], [3.696, 4.231, 25.577], [0.202, 8.044, 24.023], [5.447, 5.382, 25.141], [8.947, 3.901, 23.76], [3.672, 0.242, 21.319], [3.705, 9.47, 25.561], [8.952, 0.119, 25.149], [0.216, 7.356, 20.05], [5.447, 3.902, 23.765], [0.201, 4.234, 25.57], [7.202, 8.04, 24.027], [5.351, 8.995, 18.093], [0.198, 6.674, 25.495], [5.444, 6.629, 23.549], [0.452, 0.482, 21.269], [8.818, 4.382, 21.565], [5.456, 9.158, 23.746], [1.951, 6.633, 23.545], [5.492, 8.03, 20.144], [4.025, 5.277, 16.607], [7.196, 1.416, 25.532], [0.203, 9.471, 25.561], [0.201, 1.415, 25.522], [9.017, 9.972, 21.451], [3.703, 8.041, 24.025], [7.196, 6.674, 25.504], [10.171, 4.351, 14.835], [2.03, 8.43, 20.178], [7.061, 1.54, 17.285], [8.534, 3.517, 15.781], [8.943, 6.63, 23.546], [7.206, 9.471, 25.566], [9.013, 3.377, 19.807], [3.626, 3.029, 21.852], [0.184, 8.47, 21.931], [1.95, 5.382, 25.134], [9.074, 8.651, 19.946], [7.196, 2.788, 24.058], [7.125, 0.31, 21.416], [7.569, 7.228, 20.098], [8.949, 5.382, 25.136], [3.077, 9.183, 12.713], [7.184, 3.229, 22.021], [5.454, 0.12, 25.15], [1.955, 1.377, 23.57], [0.201, 1.672, 19.411], [8.951, 9.159, 23.744], [1.954, 0.12, 25.147], [6.977, 5.459, 20.83], [1.966, 9.73, 21.682], [3.587, 7.018, 20.257], [4.591, 5.254, 19.25], [6.126, 9.002, 13.672], [3.784, 7.766, 18.229], [4.351, 5.536, 14.075], [0.635, 7.991, 18.037], [3.252, 1.316, 14.931], [7.161, 1.642, 19.546], [3.564, 9.496, 14.878], [8.075, 5.923, 15.849], [2.033, 9.181, 16.355], [9.124, 6.416, 18.657], [3.756, 5.523, 21.637], [0.179, 10.118, 12.576], [6.053, 1.364, 12.783], [5.508, 2.889, 20.056], [7.042, 7.942, 18.159], [1.756, 0.02, 11.195], [1.437, 0.237, 18.566], [3.707, 1.806, 19.785], [3.382, 3.613, 13.738], [9.309, 4.422, 17.911], [1.688, 5.854, 20.098], [8.867, 7.817, 16.911], [4.383, 2.302, 11.965], [2.396, 6.844, 16.757], [5.391, 0.053, 19.386], [8.827, 1.068, 16.231], [5.192, 1.837, 16.115], [10.145, 2.348, 17.608], [0.929, 2.86, 14.63], [5.152, 8.186, 11.851]]}, "structure_after_r2SCAN": {"cell_angstrom": [10.5, 10.5, 31.0], "elements": "Si O Si Si Si O O Si O O Si O O O O O Si O Si O O O O Si O Si Si O O O O Si O O O Si Si Si O O O Si Si Si Si O Si O O O O O O Si O O Si O O O O O O O O O Si O O Si O O Hf Hf O O O O Hf O Hf O O O O O O O Hf O O O O Hf Hf O O O Hf Hf O O Hf Hf O O O Hf O O O O O O O Hf Hf O Hf O O O O O O O O Hf O Hf O Hf Hf O O Hf O Hf O Hf O Hf Hf O O O Y O O Y Y O O O O O O O O Y O Y O Y O Y Y Y O Y Y O O Y", "tags": "000101000001100001110101011000110100001110110110101011000011010011101011212221211122111211212222122122212211221122212211112211121211211221221111111111111111111111111111111111", "positions_angstrom": [[4.517, 4.554, 6.414], [3.075, 4.313, 7.107], [4.161, 9.939, 6.431], [7.516, 1.05, 12.636], [8.043, 7.101, 6.497], [4.021, 0.633, 10.492], [4.951, 3.144, 5.757], [3.866, 0.668, 8.912], [1.1, 3.578, 8.774], [8.564, 9.489, 8.862], [5.426, 1.963, 6.774], [8.971, 8.31, 11.164], [3.242, 6.615, 11.959], [9.339, 2.092, 8.502], [1.422, 2.11, 6.667], [8.844, 5.83, 5.9], [1.598, 0.598, 7.247], [4.532, 2.659, 17.242], [2.114, 7.762, 11.878], [6.468, 8.759, 10.292], [9.036, 8.365, 6.559], [2.133, 1.614, 12.465], [6.899, 2.22, 7.34], [7.5, 9.124, 14.27], [2.257, 0.732, 8.726], [2.285, 2.286, 13.962], [7.951, 9.309, 10.37], [7.51, 6.721, 7.994], [4.508, 1.939, 8.128], [8.569, 0.456, 6.605], [6.596, 4.335, 16.922], [4.884, 4.264, 17.252], [5.689, 4.797, 7.521], [0.669, 7.5, 12.662], [2.621, 10.382, 6.212], [6.006, 6.187, 8.293], [9.541, 4.578, 6.616], [8.461, 1.982, 7.121], [5.05, 4.069, 11.436], [5.78, 6.044, 9.873], [8.855, 8.32, 13.764], [9.264, 9.726, 7.395], [6.154, 5.178, 11.219], [1.082, 9.27, 17.195], [1.624, 3.633, 7.221], [7.453, 8.913, 15.867], [9.906, 8.551, 12.484], [5.227, 0.574, 5.959], [7.84, 0.215, 11.287], [0.638, 4.596, 6.356], [7.629, 4.534, 11.087], [5.017, 7.252, 7.572], [1.772, 8.43, 10.456], [7.28, 4.411, 15.386], [9.304, 4.631, 8.249], [4.519, 5.859, 5.423], [5.155, 7.275, 5.946], [0.322, 10.137, 7.44], [0.586, 5.817, 15.575], [3.772, 7.263, 14.632], [6.736, 7.377, 5.562], [9.628, 4.71, 12.884], [4.384, 8.617, 5.524], [4.37, 9.854, 8.07], [7.994, 0.257, 14.046], [9.897, 3.383, 10.703], [8.836, 3.789, 11.848], [8.979, 3.137, 6.099], [6.134, 3.918, 14.413], [10.008, 3.449, 9.134], [8.354, 2.435, 12.596], [6.035, 6.253, 12.42], [3.984, 2.1, 23.675], [2.366, 3.758, 21.084], [9.227, 0.689, 23.19], [3.986, 0.728, 25.149], [2.237, 3.218, 23.373], [10.123, 9.59, 16.551], [0.485, 2.103, 23.67], [7.54, 7.626, 21.519], [5.724, 9.027, 21.061], [2.135, 2.411, 19.584], [5.733, 0.689, 23.189], [3.982, 5.987, 25.12], [9.308, 0.105, 19.426], [9.65, 5.633, 20.616], [5.05, 10.07, 16.29], [2.239, 8.474, 23.361], [5.68, 3.676, 21.131], [4.012, 7.734, 21.589], [7.485, 3.548, 25.194], [0.474, 3.092, 21.602], [3.981, 3.545, 25.195], [0.488, 7.358, 23.641], [5.733, 4.696, 24.759], [9.233, 3.215, 23.378], [3.934, -0.321, 20.8], [3.99, 8.784, 25.179], [9.237, -0.567, 24.767], [0.479, 6.793, 19.612], [5.732, 3.216, 23.383], [0.487, 3.548, 25.188], [7.487, 7.354, 23.645], [5.775, 8.606, 17.588], [0.484, 5.988, 25.113], [5.73, 5.943, 23.167], [0.717, -0.078, 20.97], [9.102, 3.9, 21.327], [5.742, 8.472, 23.364], [2.237, 5.947, 23.163], [5.761, 7.488, 19.735], [4.064, 5.013, 16.079], [7.482, 0.73, 25.151], [0.489, 8.785, 25.179], [0.486, 0.729, 25.14], [9.349, 9.358, 21.087], [3.989, 7.355, 23.643], [7.482, 5.988, 25.122], [10.187, 4.382, 14.698], [2.285, 7.926, 19.748], [7.399, 1.473, 17.199], [8.567, 3.303, 15.528], [9.229, 5.944, 23.164], [7.491, 8.785, 25.184], [9.21, 2.737, 19.699], [3.939, 2.481, 21.542], [0.475, 7.85, 21.539], [2.236, 4.696, 24.752], [9.306, 8.07, 19.565], [7.482, 2.102, 23.676], [7.43, -0.375, 21.203], [7.804, 6.646, 19.703], [9.234, 4.696, 24.754], [2.986, 9.114, 12.513], [7.461, 2.606, 21.649], [5.74, -0.566, 24.768], [2.24, 0.691, 23.188], [0.379, 1.343, 19.231], [9.237, 8.473, 23.362], [2.24, -0.566, 24.765], [7.263, 4.749, 20.244], [2.263, 9.162, 21.3], [3.864, 6.539, 19.762], [4.649, 4.962, 18.666], [6.089, 8.96, 13.504], [4.113, 7.527, 17.77], [4.375, 5.364, 13.712], [0.814, 7.69, 17.692], [3.385, 1.276, 14.682], [7.405, 1.093, 19.541], [3.702, 9.438, 14.627], [8.258, 5.693, 15.27], [2.148, 8.991, 16.02], [9.408, 5.77, 18.156], [4.112, 4.988, 21.149], [0.017, 10.026, 12.396], [5.97, 1.324, 13.016], [5.689, 2.419, 19.641], [7.322, 7.318, 17.813], [1.656, -0.016, 11.103], [1.568, -0.067, 18.237], [3.957, 1.247, 19.193], [3.182, 3.58, 13.552], [8.633, 3.741, 17.878], [1.942, 5.351, 19.799], [9.161, 7.361, 16.538], [4.298, 2.228, 12.021], [2.587, 6.71, 16.311], [5.829, -0.493, 19.052], [9.132, 0.946, 16.057], [5.554, 1.592, 15.702], [10.262, 2.151, 17.464], [0.865, 2.709, 14.641], [5.079, 8.092, 11.706]]}, "run_times": ["melt and quench of 2 cells with the learned potential PET-MAD, 64 runs (174 atoms): 2,222 to 5,512 s each on 4 vCPUs (AMD EPYC, Intel Xeon).", "r²SCAN relaxation, 128 runs (174 atoms): 111 to 937 s each on 16 vCPUs (AMD EPYC, Intel Xeon).", "HSE06 single point, 4 runs (174 atoms): 446 to 554 s each on 16 vCPUs (AMD EPYC)."]}